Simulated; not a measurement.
{"formula": "Sr3Mg4Ga4", "space_group": "Immm", "property": "plasma frequency and Fermi velocity", "method": {"name": "r²SCAN", "program": "The DFT code and BoltzTraP2 26.3.1", "known_error": "In our tests on 28 metals, its plasma frequencies missed the measured ones by 13% in the median and were mostly too high, most of all in the magnets Fe and FeSn, at 1.7 and 2.6 times the measured."}, "notes": ["BoltzTraP2 interpolated the bands from 2189 irreducible k-points. The sums over the Fermi surface are at 300 K, without spin–orbit coupling. The plasma frequency is Drude's, unscreened. All electrons are taken to have one mean free path λ, which isn't calculated. Correlations that make electrons heavier are left out."], "structure": {"cell": {"a": 4.69, "b": 7.733, "c": 15.641}, "sites": [["Sr", "2a", 0, 0, 0], ["Sr", "4j", 0.5, 0, 0.3748], ["Mg", "8l", 0, 0.3071, 0.3281], ["Ga", "4h", 0, 0.168, 0.5], ["Ga", "4i", 0, 0, 0.2177]], "relaxed_in": "r²SCAN", "starting_structure": "a calculated one from the Alexandria database"}, "values": {"plasma_frequency_eV": 3.2, "rms_fermi_velocity_1e5_m_per_s": 4.0, "resistivity_times_mean_free_path_1e-16_ohm_m2": 20.7, "lowest_plasma_frequency_eV": 2.96, "highest_plasma_frequency_eV": 3.56, "resistivity_times_mean_free_path_along_best_axis_1e-16_ohm_m2": 16.8, "resistivity_times_mean_free_path_along_worst_axis_1e-16_ohm_m2": 23.5}, "ground_state": {"method": "r²SCAN", "program": "dft", "energy_above_hull_meV_per_atom": 38, "magnetic_order": "none"}, "notes_on_the_results": {"notes": ["The plasma frequency is 3.56 eV along a, 3.06 along b and 2.96 along c, with a root mean square of 3.20. On their own k-mesh, these sums have 0.63 states per eV and atom at the Fermi level.", "The resistivity times λ is 16.8 × 10⁻¹⁶ Ω m² along a, 23.2 along b and 23.5 along c, with a harmonic mean of 20.7."]}, "run_times": {"this_property": ["r²SCAN single point with band energies, 9 runs (11 atoms, 160 k-points): from 8 s (bands at 51 k-points) to 57 s (bands at 2,189 k-points) on 16 vCPUs (AMD EPYC), summing to 3.7 min.", "BoltzTraP2, band interpolation and Boltzmann transport, 5 runs (11 atoms, 7 bands): from 3 s (51 irreducible k-points) to 28 s (2,189 irreducible k-points) on 4 vCPUs (Intel Xeon), summing to 49 s.", "Together these used 62 vCPU-minutes."]}}